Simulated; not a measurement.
{"formula": "KNa2P3O9", "space_group": "P-1", "property": "point defect", "of": {"defect": "O vacancy", "site": ["O", "2i", 0.2583, 0.5785, 0.8697]}, "method": {"name": "HSE06 supercell at one k-point, with the atoms held where r²SCAN left them after a search in PBEsol, and corrected for its size", "program": "VASP 6.6.1, with our DFT code for the band gap and the permittivities, and pydefect 0.10.1 for the correction", "known_error": "Seven anion vacancies' levels were 0.5 eV from measured ones on average."}, "notes": ["Only the nearest neighbours are listed, so longer bonds may be left out.", "The remaining notes are on the crystal's structure and ground state.", "The gap in r²SCAN is typically 20 to 30% too narrow, by our tests."], "caution": "Some of these results are doubtful; see the notes after them.", "structure": {"cell": {"a": 6.728, "b": 6.878, "c": 9.449, "alpha": 86.91, "beta": 70.04, "gamma": 75.55}, "sites": [["K", "2i", 0.1588, 0.4648, 0.1628], ["Na", "2i", 0.2274, 0.9273, 0.8294], ["Na", "2i", 0.2851, 0.2166, 0.4869], ["P", "2i", 0.237, 0.7448, 0.4763], ["P", "2i", 0.2931, 0.9547, 0.1942], ["P", "2i", 0.3746, 0.3877, 0.7811], ["O", "2i", 0.0623, 0.6496, 0.5671], ["O", "2i", 0.1492, 0.8723, 0.3503], ["O", "2i", 0.1576, 0.0042, 0.0963], ["O", "2i", 0.248, 0.2659, 0.7386], ["O", "2i", 0.2583, 0.5785, 0.8697], ["O", "2i", 0.3326, 0.867, 0.548], ["O", "2i", 0.3943, 0.1067, 0.2294], ["O", "2i", 0.4317, 0.5682, 0.3662], ["O", "2i", 0.479, 0.7483, 0.1264]], "relaxed_in": "r²SCAN", "starting_structure": "a measured one from the Crystallography Open Database"}, "values": {"host_band_gap_eV": 7.16, "stable_charges": [2, 1, 0], "further_charges_may_be_stable": true, "transition_levels": [{"charges": "+2/+1", "above_valence_band_eV": 1.89, "below_conduction_band_eV": 5.27}, {"charges": "+1/0", "above_valence_band_eV": 1.91, "below_conduction_band_eV": 5.24}]}, "ground_state": {"method": "r²SCAN", "program": "our DFT code", "energy_above_hull_meV_per_atom": 1, "magnetic_order": "none"}, "notes_on_the_results": {"notes": ["From another starting structure this defect rearranged the whole cell, so a lower form exists, its energies are upper limits, and its levels may be wrong.", "Charges from +2 to 0 were calculated, in a supercell of 90 atoms whose images lie 10.8 Å apart. There, at one mean-value k-point, away from Γ, VASP relaxed eight defect structures with PBEsol, and then, with r²SCAN, the best at each charge that the defect held. A relaxation stops, often at its first step in the second functional, once it is predicted to gain under 4 meV more in the first or 8 meV in the second, and that gain is counted. One that runs out of steps may have up to 50 meV left. The size correction (after Kumagai and Oba) uses a static permittivity of 5.4 to 6.7 by axis. Of two sites it is on the one that is lowest at a charge of +2, by 1.10 eV in PBEsol. Its other charges were started only there, and on another site its levels may differ. Of the nine sites that O has, only three were calculated.", "VASP then ran HSE06 on three of the defect's structures and on the perfect cell, with the atoms held. Those are the states that were stable in r²SCAN or might become so, and the hybrid hasn't tested any other charge. The valence-band top is the perfect cell's highest level, moved by r²SCAN's step from its k-point to the true top, and the gap of 7.2 eV is HSE06's by our DFT code.", "As the Fermi level rises through the gap, the defect's charge goes from +2 to +1, then 0. (+2/+1) lies 1.89 eV above the valence-band top and 5.27 eV below the conduction-band bottom. (+1/0) lies 1.91 eV above the valence-band top and 5.24 eV below the conduction-band bottom. No negative state was found to be stable in the gap.", "Counting from the valence-band top, the study from r²SCAN's energies, in the same gap, has (+2/+1) at 1.63 eV; (+1/0) at 1.98 eV.", "At a charge of +2, one O atom nearby moves 1.3 Å, to lie between two empty sites, and then has 1 P at 1.44 Å, while 3 other O atoms move 0.7 to 0.9 Å. At a charge of +1, with one unpaired electron and 68% of the atoms' spin on one P and one O, one O atom nearby moves 3.0 Å, to lie between two empty sites, and then has 1 P at 1.48 Å, while one other O atom moves 2.5 Å towards the site. At a charge of 0, its nearest P (at first 1.48 Å away) moves about 0.2 Å inwards.", "It didn't settle on every site, so a lower one may have been missed. No run was made at a negative charge, since the search stops where PBEsol shows no level of the defect's own for more electrons, so such a state isn't ruled out.", "The charge +1 is stable by only 0.01 eV, which is within this method's error, so it may not be stable at all. HSE06 often makes so wide a gap too narrow, by a few tenths of an eV or, in the widest, by over 2 eV, so levels may lie further from one edge or both than is given, and one just inside the true gap may be missed."]}, "run_times": {"this_property": ["Our DFT code, r²SCAN single point (30 atoms, 24 k-points): 23 s on 4 vCPUs (AMD EPYC).", "Our DFT code, HSE06 single point with band energies (30 atoms, 18 k-points, bands at 3 k-points): 2.1 min on 16 vCPUs (AMD EPYC).", "Our DFT code, r²SCAN single point with band energies (30 atoms, 60 k-points, bands at 4 k-points): 13 s on 16 vCPUs (AMD EPYC).", "Our DFT code, r²SCAN DFPT Γ-point phonons, permittivity and Born charges with their ground state (30 atoms, 24 k-points, further k-points of its own for the field's response): 87 s on 16 vCPUs (AMD EPYC).", "pydefect, finite-size charge corrections, 10 runs: 2 to 3 s each on 4 vCPUs, summing to 22 s.", "Its runs, timed or not, include those on the perfect crystal, and the semilocal search for the defect's structures."]}}